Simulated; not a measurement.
{"formula": "BaSn4", "space_group": "I4/mmm", "property": "electric field gradients and quadrupole couplings", "method": {"name": "r²SCAN", "program": "dft", "known_error": "In our tests on 74 crystals, 83 quadrupole couplings of various elements lay typically 10% from the measured ones, and within 25% four times in five, though small ones can be far off."}, "notes": ["The gradients are for atoms at rest. Vzz is the tensor's principal value of largest size. A coupling is the size of eQVzz/h, for the isotope's tabulated quadrupole moment Q (Stone, IAEA, INDC(NDS)-0833, 2021). A site's number counts its element's sites in the structure's order.", "Spin–orbit coupling is left out, which can move the gradients at and beside Sn. In our tests it moved some heavy elements' by next to nothing, and Bi's in Bi₂Se₃ by over half.", "The remaining notes are on the crystal's structure and ground state.", "r²SCAN puts grey tin, the reference for Sn, about 0.1 eV per atom too far below white tin, the metal (against the real difference in Mehl et al., arXiv:2010.07168). So a metal's formation energy can be about 0.1 eV too high for each Sn atom, as our fit to measured intermetallics also finds, with a wide scatter. That changes its energy above the hull only where elemental Sn is a competing phase."], "caution": "Some of these results are doubtful; see the notes after them.", "structure": {"cell": {"a": 5.615, "c": 10.337}, "sites": [["Ba", "2a", 0, 0, 0], ["Sn", "4d", 0, 0.5, 0.25], ["Sn", "4e", 0, 0, 0.3581]], "relaxed_in": "r²SCAN", "starting_structure": "a calculated one from the Alexandria database"}, "values": {"sites": {"Ba": {"Vzz_1e21_V_per_m2": -5.96, "asymmetry": 0.0, "Vzz_axis": "along c (towards a neighbouring Sn)", "isotope": "137Ba", "quadrupole_coupling_size_MHz": 34.0, "highest_NQR_line_MHz": 17.0}, "Sn1": {"Vzz_1e21_V_per_m2": -17.2, "asymmetry": 0.0}, "Sn2": {"Vzz_1e21_V_per_m2": -4.34, "asymmetry": 0.0}}}, "ground_state": {"method": "r²SCAN", "program": "dft", "energy_above_hull_meV_per_atom": 91, "magnetic_order": "none"}, "notes_on_the_results": {"notes": ["At Sn1 and Sn2, a coarser mesh of k-points may change the gradient by up to a quarter, or by 0.04 × 10²¹ V/m² where it is small."]}, "run_times": {"this_property": ["r²SCAN single point with electric field gradients (5 atoms, 15×15×15 k-mesh): 8 s on 16 vCPUs (AMD EPYC).", "r²SCAN single point with electric field gradients (5 atoms, 1,152 k-points): 18 s on 4 vCPUs (Intel Xeon).", "Together these used 3.3 vCPU-minutes."]}}